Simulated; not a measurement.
{"formula": "MgCoBO4", "space_group": "Pnma", "property": "point defect", "of": {"defect": "Mg vacancy"}, "method": {"name": "r²SCAN supercell at one k-point, searched from several starting structures in PBEsol, corrected for its size, and set against HSE06's band edges", "program": "VASP 6.6.1, with our DFT code for the band edges and the permittivity, and pydefect 0.10.1 for the correction"}, "notes": ["Charges from +2 to −2 were calculated, in a supercell of 112 atoms whose images lie 10.3 Å apart. There, at one mean-value k-point, away from Γ, VASP relaxed 44 defect structures with PBEsol, and then, with r²SCAN, the best at each charge that the defect held. A relaxation stops, often at its first step in the second functional, once it is predicted to gain under 4 meV more in the first or 8 meV in the second, and that gain is counted. One that runs out of steps may have up to 50 meV left. The size correction (after Kumagai and Oba) uses a static permittivity of 6.6 to 9.0 by axis.", "The remaining notes are on the crystal's structure and ground state.", "The gap in r²SCAN is typically 20 to 30% too narrow, by our tests."], "caution": "Some of these results are doubtful; see the notes after them.", "structure": {"cell": {"a": 9.837, "b": 5.682, "c": 4.319}, "sites": [["Mg", "4c", 0.2264, 0.25, 0.4898], ["Co", "4a", 0, 0, 0], ["B", "4c", 0.414, 0.25, 0.9151], ["O", "4c", 0.0532, 0.25, 0.7426], ["O", "4c", 0.4173, 0.25, 0.2526], ["O", "8d", 0.1501, 0.5398, 0.2782]], "relaxed_in": "r²SCAN", "starting_structure": "a guess, made by putting other elements into another crystal's structure, and relaxing or resizing it with learned potentials"}, "values": {"stable_charges": null, "transition_levels": null, "formation_energy_with_fermi_level_at_valence_band_top_eV": null, "formation_energy_with_fermi_level_in_mid_gap_eV": null}, "ground_state": {"method": "r²SCAN", "program": "our DFT code", "energy_above_hull_meV_per_atom": 0, "magnetic_order": "none"}, "notes_on_the_results": {"notes": ["The band edges are HSE06's, by our DFT code, 4.4 eV apart. Aligned by the mean electrostatic potential, HSE06's valence-band top lies 1.58 eV below r²SCAN's, and its conduction-band bottom 0.76 eV above r²SCAN's, whose gap is 2.07 eV with the supercell's settings. Unless it is said below, a deep level stays put while those edges move, so its depth changes by that edge's shift.", "The defect's levels aren't settled, since at a charge of +1 and 0 a run didn't finish or didn't settle.", "The study goes on without counting those runs of the defect, so none of the numbers below is settled. That leaves no calculated state at a charge of +1, though one there may be stable. It may lie far lower, so any formation energy below may be far too high, and any charge beyond those that were calculated is a guess. As the Fermi level rises through the gap, the defect's charge goes from +2 to 0, then −1, then −2. (+2/0) isn't settled: at a charge of +1, a state that holds its electron may be missing. Whatever that state's energy, the charges +2 and 0 cross 1.48 eV above the valence-band top and 2.92 eV below the conduction-band bottom. The charge of 0 may not be stable at all, since the state at a charge of +1 may lie lower. (0/−1) lies 2.16 eV above the valence-band top and 2.24 eV below the conduction-band bottom. (−1/−2) lies 2.64 eV above the valence-band top and 1.76 eV below the conduction-band bottom.", "At a charge of −2, its 6 nearest O (at first 2.02 to 2.14 Å away) move about 0.1 Å outwards. At a charge of −1, with one unpaired electron and 70% of the atoms' spin on four Co and two O, its 6 nearest O (at first 2.02 to 2.14 Å away) move about 0.05 Å outwards. At a charge of 0, with two unpaired electrons and 66% of the atoms' spin on four Co and three O, its 6 nearest O (at first 2.02 to 2.14 Å away) move about 0.05 Å outwards. At a charge of +2, with four unpaired electrons and 51% of the atoms' spin on four Co, its 6 nearest O (at first 2.02 to 2.14 Å away) move about 0.1 Å outwards.", "Formation energy, not settled: 3.45 eV with the Fermi level in mid-gap (0.53 eV at the valence-band top and −0.52 eV at the conduction-band bottom), under the conditions of growth that favour the defect most, with a chemical potential, counted from the element at 0 K, of −5.31 eV for Mg, in equilibrium with O₂ gas at 1000 K and 1 bar, solid Co₃O₄ from the Materials Project and solid MgB₄O₇ from the Materials Project. Under the conditions that favour it least, it costs 0.72 eV more. Where the energy is below zero, the defect would form until it had moved the Fermi level.", "At a charge of 0 the defect can capture an electron from the conduction-band bottom, which frees 2.24 eV. Its luminescence isn't settled, since its levels aren't, so these numbers are only for information. The atoms then move, by 0.4 amu^½ Å in mass-weighted distance, and give 0.24 eV to phonons, so the emission peaks at 2.00 eV. Of that relaxation, 0.17 eV is the correction for the cell's size, mostly for the ions' polarisation beyond it. The motion and its forces are only those within the cell. They relax too little within the cell for the phonons' energy to be told from noise, but by a classical estimate the band is 0.26 eV wide at half its height at 300 K. As it came, that energy is 89 meV, for a Huang–Rhys factor of 2.7, which is only for information. The two states' parabolas cross 4.2 eV up, which is the classical barrier to capture without light. Any error in HSE06's gap passes into these energies.", "At a charge of +2 and 0 at least one starting structure didn't settle, or rearranged the whole cell, and is left out. At a charge of 0 or above, the vacancy's holes can bond the anions around it in many ways. So further starting structures brought those anions together, or moved one towards the empty site. The most promising new structures, if any, were also relaxed in r²SCAN, and count where it finds them clearly lower. A still lower one isn't ruled out.", "Each charge's spin was chosen at a k-point that splits degenerate levels, and in PBEsol unless another came close there, so a higher one may be the true one. The host's Co may turn high-spin beside a defect, which wasn't sought, so lower states may have been missed."], "on_the_method": {"known_error": "This sort of defect wasn't checked systematically, but donors' levels deeper than 0.1 eV were 0.4 eV from measured ones on average, and anion vacancies' 0.6 eV; formation energies were 0.5 eV off for Schottky and Frenkel pairs, nearly all in halides, and a like calculation of neutral oxygen vacancies was 0.8 eV off."}}, "run_times": {"this_property": ["Our DFT code, r²SCAN single point (28 atoms, 40 k-points): 10 s on 4 vCPUs (Intel Xeon).", "Our DFT code, HSE06 single point with band energies (28 atoms, 48 k-points, bands at 2 k-points): 2.0 min on 16 vCPUs (Intel Xeon).", "Our DFT code, r²SCAN single point with band energies (28 atoms, 105 k-points, bands at 4 k-points): 15 s on 4 vCPUs (Intel Xeon).", "Our DFT code, r²SCAN DFPT Γ-point phonons, permittivity and Born charges with their ground state (28 atoms, 60 k-points, further k-points of its own for the field's response): 1.7 min on 16 vCPUs (Intel Xeon).", "pydefect, finite-size charge corrections, 38 runs: 1 to 5 s each on 4 vCPUs (AMD EPYC), summing to 1.8 min.", "Its runs, timed or not, include those on the perfect crystal, and any on an element, but not those behind its hull of competing phases."]}}